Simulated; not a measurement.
{"formula": "Tl3InS3", "space_group": "P2_1/m", "property": "electric field gradients and quadrupole couplings", "method": {"name": "r²SCAN+rVV10", "program": "dft", "known_error": "In our tests on 74 crystals, 83 quadrupole couplings of various elements lay typically 10% from the measured ones, and within 25% four times in five, though small ones can be far off."}, "notes": ["The gradients are for atoms at rest. Vzz is the tensor's principal value of largest size. A coupling is the size of eQVzz/h, for the isotope's tabulated quadrupole moment Q (Stone, IAEA, INDC(NDS)-0833, 2021). A site's number counts its element's sites in the structure's order.", "Spin–orbit coupling is left out, which can move the gradients at and beside Tl and In. In our tests it moved some heavy elements' by next to nothing, and Bi's in Bi₂Se₃ by over half.", "We haven't compared a gradient at Tl1, Tl2 and Tl3 with measurement, so the known error doesn't cover it.", "The remaining notes are on the crystal's structure and ground state.", "Without spin–orbit coupling, a narrow gap in r²SCAN+rVV10 of a compound of Sb, Te, Hg or Tl can be too wide as well as too narrow."], "caution": "Some of these results are doubtful; see the notes after them.", "structure": {"cell": {"a": 8.404, "b": 3.905, "c": 11.355, "beta": 94.47}, "sites": [["Tl", "2e", 0.1098, 0.25, 0.3501], ["Tl", "2e", 0.1575, 0.25, 0.8624], ["Tl", "2e", 0.6624, 0.25, 0.881], ["In", "2e", 0.6129, 0.25, 0.3843], ["S", "2e", 0.1746, 0.25, 0.6041], ["S", "2e", 0.5904, 0.25, 0.1541], ["S", "2e", 0.6042, 0.25, 0.6146]], "relaxed_in": "r²SCAN+rVV10", "starting_structure": "a guess, made by putting other elements into another crystal's structure, and relaxing or resizing it with learned potentials"}, "values": {"sites": {"Tl1": {"Vzz_1e21_V_per_m2": -12.8, "asymmetry": 0.55}, "Tl2": {"Vzz_1e21_V_per_m2": -15.8, "asymmetry": 0.19}, "Tl3": {"Vzz_1e21_V_per_m2": -14.6, "asymmetry": 0.37}, "In": {"Vzz_1e21_V_per_m2": 2.42, "asymmetry": 0.87, "Vzz_axis": "at 86° to its shortest bond (to S)", "isotope": "115In", "quadrupole_coupling_size_MHz": 45.2, "highest_NQR_line_MHz": 7.04}, "S1": {"Vzz_1e21_V_per_m2": 1.77, "asymmetry": 0.59, "isotope": "33S", "quadrupole_coupling_size_MHz": 2.97, "highest_NQR_line_MHz": 1.57}, "S2": {"Vzz_1e21_V_per_m2": -2.01, "asymmetry": 0.99, "isotope": "33S", "quadrupole_coupling_size_MHz": 3.38, "highest_NQR_line_MHz": 1.95}, "S3": {"Vzz_1e21_V_per_m2": -1.21, "asymmetry": 0.41, "isotope": "33S", "quadrupole_coupling_size_MHz": 2.03, "highest_NQR_line_MHz": 1.04}}}, "ground_state": {"method": "r²SCAN+rVV10", "program": "dft", "energy_above_hull_meV_per_atom": 0, "magnetic_order": "none"}, "notes_on_the_results": {"notes": ["By Löwdin's projections, In's p orbital along the axis of Vzz holds 0.51 electrons, and the two across it 0.52 each on average. These counts move charge from anions to cations, so they compare only between sites with like neighbours, and to about 0.03 electron. In our tests an imbalance of under 0.2 electron followed the gradient poorly.", "Where the asymmetry is near 1, Vzz's sign and axis say little."]}, "run_times": {"this_property": ["r²SCAN+rVV10 single point with electric field gradients (14 atoms, 120 k-points): 9 s on 16 vCPUs (AMD EPYC).", "r²SCAN+rVV10 single point (14 atoms, 120 k-points): 11 s on 16 vCPUs (Intel Xeon).", "Together these used 5.3 vCPU-minutes."]}}